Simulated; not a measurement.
{"formula": "Ag2InGaTe4", "space_group": "I-4", "property": "self-trapping of a carrier as a small polaron", "of": {"carrier": "electron"}, "method": {"name": "r²SCAN+rVV10 supercell at one k-point, searched from several distortions in PBEsol, with the carrier's self-interaction avoided by taking its energy from an orbital of the distorted, neutral cell and its forces from a run with a twentieth of it", "program": "VASP 6.6.1, with our DFT code for the permittivities", "known_error": "In 34 cases in oxides and halides, of which only three were free holes, it agreed with measurement on whether a carrier traps itself."}, "notes": ["A starting distortion around a single atom was calculated for Ga and In, and for no other element.", "Only a few of the crystal's bonds and sites were distorted, so a trap elsewhere isn't ruled out.", "The values leave out spin–orbit coupling.", "The remaining notes are on the crystal's structure and ground state.", "r²SCAN+rVV10 puts Cu's and Ag's filled d levels too high, so such a compound's gap is typically 0.6 to 1.1 eV too narrow, and can close.", "With spin–orbit coupling a gap in r²SCAN+rVV10 is usually too narrow, so it needn't be nearer the real one than the gap without."], "structure": {"cell": {"a": 6.398, "c": 12.418}, "sites": [["Ag", "2a", 0, 0, 0], ["Ag", "2c", 0, 0.5, 0.25], ["In", "2b", 0, 0, 0.5], ["Ga", "2d", 0, 0.5, 0.75], ["Te", "8g", 0.2373, 0.2573, 0.8697]], "relaxed_in": "r²SCAN+rVV10", "starting_structure": "a calculated one from the Materials Project"}, "values": {"trapping_energy_eV": 0.0}, "ground_state": {"method": "r²SCAN+rVV10", "program": "our DFT code", "energy_above_hull_meV_per_atom": 2, "magnetic_order": "none"}, "notes_on_the_results": {"notes": ["The supercell has 48 atoms, and its images lie 11.9 Å apart. In that cell, at one mean-value k-point, away from Γ, VASP relaxed two starting distortions with PBEsol, in which none bound the electron, and then the likeliest of them with r²SCAN+rVV10. In r²SCAN+rVV10, at that k-point, the undistorted cell's lowest empty orbital is 53% on Te, 17% on Ga, 16% on In and 13% on Ag, counting only what lies within spheres about the atoms, which would miss much of it if it is s-like.", "No self-trapped electron was found. From the likeliest starting structure it spread too far to count as localised in both functionals, even when the forces that it exerts on the atoms were artificially increased. So the trapping energy is given as 0. A large polaron, wider than the cell, isn't ruled out."]}, "run_times": {"this_property": ["Our DFT code, r²SCAN single point, 2 runs (8 atoms): 10 s (36 k-points) and 18 s (144 k-points) on 4 vCPUs (AMD EPYC).", "Our DFT code, r²SCAN single point with band energies, 2 runs (8 atoms, 5×5×5 k-mesh): 13 s (bands at 3 k-points) and 27 s (bands at 80 k-points) on 4 vCPUs (AMD EPYC).", "Our DFT code, r²SCAN DFPT Γ-point phonons, permittivity and Born charges with their ground state (8 atoms, 144 k-points, further k-points of its own for the field's response): 1.9 min on 16 vCPUs (AMD EPYC).", "pydefect, finite-size charge corrections, 3 runs: 3 s each on 4 vCPUs (AMD EPYC), summing to 9 s."]}}